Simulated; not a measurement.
{"formula": "AgZnGaTe3", "space_group": "Cm", "property": "point defect", "of": {"defect": "Ag vacancy"}, "method": {"name": "HSE06 supercell at one k-point, with the atoms held where r²SCAN+rVV10 left them after a search in PBEsol, and corrected for its size", "program": "VASP 6.6.1, with our DFT code for the band gap and the permittivities, and pydefect 0.10.1 for the correction", "known_error": "This sort of defect wasn't checked systematically, but donors' levels deeper than 0.1 eV were 0.3 eV from measured ones on average, and anion vacancies' 0.5 eV."}, "notes": ["A shallow level's depth isn't the hybrid's own, since the model takes its mass and permittivity from the study in r²SCAN.", "The remaining notes are on the crystal's structure and ground state.", "r²SCAN+rVV10 puts Cu's and Ag's filled d levels too high, so such a compound's gap is typically 0.6 to 1.1 eV too narrow, and can close.", "With spin–orbit coupling a gap in r²SCAN+rVV10 is usually too narrow, so it needn't be nearer the real one than the gap without."], "caution": "Some of these results are doubtful; see the notes after them.", "structure": {"cell": {"a": 14.475, "b": 4.325, "c": 6.264, "beta": 115.54}, "sites": [["Ag", "2a", 0, 0, 0], ["Zn", "2a", 0.3327, 0, 0.3272], ["Ga", "2a", 0.6645, 0, 0.6748], ["Te", "2a", 0.1719, 0, 0.4286], ["Te", "2a", 0.4971, 0, 0.7254], ["Te", "2a", 0.8269, 0, 0.0819]], "relaxed_in": "r²SCAN+rVV10", "starting_structure": "a calculated one, made by putting other elements into a structure from the Materials Project or the Crystallography Open Database and relaxing it with the learned potential PET-OMat"}, "values": {"host_band_gap_eV": 0.98, "stable_charges": [0, -1], "transition_levels": [{"charges": "0/-1", "above_valence_band_eV": 0.03, "below_conduction_band_eV": 0.94, "kind": "shallow acceptor"}]}, "ground_state": {"method": "r²SCAN+rVV10", "program": "our DFT code", "energy_above_hull_meV_per_atom": 17, "magnetic_order": "none"}, "notes_on_the_results": {"notes": ["Charges from +1 to −1 were calculated, in a supercell of 48 atoms whose images lie 10.7 Å apart. There, at one mean-value k-point, away from Γ, VASP relaxed six defect structures with PBEsol, and then, with r²SCAN+rVV10, the best at each charge that the defect held. A relaxation stops, often at its first step in the second functional, once it is predicted to gain under 4 meV more in the first or 8 meV in the second, and that gain is counted. One that runs out of steps may have up to 50 meV left. The size correction (after Kumagai and Oba) uses a static permittivity of 10.5 to 11.2 by axis, from our DFT code's perturbation theory with r²SCAN. That functional gives this crystal a direct gap of only 0.53 eV, so the permittivity is a rough one, from a coarse k-mesh that avoids the points of high symmetry.", "VASP then ran HSE06 on two of the defect's structures and on the perfect cell, with the atoms held. Those are the states that were stable in r²SCAN or might become so, and the hybrid hasn't tested any other charge. The valence-band top is the perfect cell's highest level, moved by r²SCAN's step from its k-point to the true top, and the gap of 1.0 eV is HSE06's by our DFT code. These values leave out spin–orbit coupling, which narrows the ground state's gap by 0.11 eV.", "As the Fermi level rises through the gap, the defect's charge goes from 0 to −1. (0/−1) is shallow: no deeper state of its hole was found, and a hydrogen-like model with a calculated band mass of 0.29 free-electron masses binds it by roughly 0.033 eV. No positive state was found to be stable in the gap.", "Counting from the valence-band top, the study from r²SCAN+rVV10's energies, in the same gap, has (0/−1) shallow, about 0.033 eV from the valence-band top by a hydrogen-like model.", "At a charge of −1, its 4 nearest Te (at first 2.76 Å away) move about 0.2 Å inwards."]}, "run_times": {"this_property": ["Our DFT code, r²SCAN single point, 2 runs (6 atoms): 7 s (48 k-points) and 25 s (192 k-points) on 4 vCPUs (Intel Xeon).", "Our DFT code, r²SCAN single point with band energies, 3 runs (6 atoms, 135 k-points): from 12 s (bands at 4 k-points) to 43 s (bands at 204 k-points) on 4 vCPUs (Intel Xeon 6975P-C), summing to 71 s.", "Our DFT code, HSE06 single point with band energies (6 atoms, 100 k-points, bands at 3 k-points): 87 s on 16 vCPUs (AMD EPYC).", "Our DFT code, HSE06 single point (6 atoms, 100 k-points): 37 s on 16 vCPUs (AMD EPYC 9R45).", "Our DFT code, r²SCAN DFPT permittivity and Born charges with their ground state (6 atoms, 48 k-points): 2.8 min on 4 vCPUs (AMD EPYC 9R45).", "Our DFT code, r²SCAN DFPT Γ-point phonons with their ground state (6 atoms, 48 k-points): 9.1 min on 4 vCPUs (AMD EPYC 9R45).", "pydefect, finite-size charge corrections, 7 runs: 2 s each on 4 vCPUs, summing to 14 s.", "Its runs, timed or not, include those on the perfect crystal, and the semilocal search for the defect's structures."]}}